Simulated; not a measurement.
{"formula": "Mn2VGa", "space_group": "Fm-3m", "property": "a calculation that gave no result", "of": "relaxed structure and ground state", "method": {"name": "r²SCAN", "program": "ABINIT 10.8.3", "in_general": "The crystal is relaxed with density functional theory in ABINIT, a plane-wave PAW code, using r²SCAN, a meta-GGA functional, with spin. DFT starts from a learned potential's guess (PET-MAD or PET-OMat) where that lies near the starting structure, and from the starting structure too where the guess goes far. A few collinear magnetic orders are tried wherever a moment survives, and the relaxation keeps the starting symmetry unless such an order lowers it. All this is at 0 K, for perfectly ordered crystals, without zero-point energy, spin–orbit coupling, a Hubbard U or long-range dispersion forces. ABINIT's PAW files are the JTH set, which was made with PBE."}, "notes": ["Its times may leave out other runs that it had begun."], "structure": {"relaxed_in": null, "starting_structure": "a calculated one from the Materials Project", "before_relaxation": {"space_group": "Fm-3m", "cell": {"a": 6.058}, "sites": [["Mn", "8c", 0.25, 0.25, 0.25], ["V", "4a", 0, 0, 0], ["Ga", "4b", 0.5, 0.5, 0.5]]}}, "notes_on_the_results": {"notes": ["The electrons did not reach self-consistency."]}, "run_times": {"this_calculation": ["ABINIT, r²SCAN single point, with its SCF unconverged, 2 runs (4 atoms, 5×5×5 k-mesh, spin-polarised, light settings): 24 to 38 min each on 16 vCPUs (AMD EPYC).", "ABINIT, check of an input that wasn't run, unfinished: 2 s on 16 vCPUs (AMD EPYC).", "Together these used 16 vCPU-hours."]}}